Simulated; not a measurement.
{"formula": "Ti4Mn3Cu", "space_group": "Pmmm", "property": "magnetic ordering temperature, exchange couplings and magnons", "method": {"name": "r²SCAN linear response, with a classical Monte Carlo", "program": "The DFT code and UppASD 6.0.2"}, "notes": ["The spins are turned slightly, with all the electrons free to relax, and the energy is mapped on E = −Σ J e·e over pairs of unit vectors, so a positive J favours parallel spins.", "The Curie–Weiss temperature is much rougher than an ordering temperature, and can have the wrong sign where couplings compete.", "A coupling's neighbours are the number of such pairs that an atom of its first site has, on average.", "An element's sites are numbered as they come in the structure.", "The remaining notes are on the crystal's structure and ground state.", "r²SCAN can give a metal moments that are too large, or that the real one lacks, and can choose the wrong order."], "caution": "Some of these results are doubtful; see the notes after them.", "structure": {"cell": {"a": 3.038, "b": 4.372, "c": 8.729}, "sites": [["Ti", "1a", 0, 0, 0], ["Ti", "1c", 0, 0, 0.5], ["Ti", "2r", 0, 0.5, 0.2523], ["Mn", "1f", 0.5, 0.5, 0], ["Mn", "2s", 0.5, 0, 0.243], ["Cu", "1h", 0.5, 0.5, 0.5]], "relaxed_in": "r²SCAN", "starting_structure": "a calculated one from the Alexandria database"}, "values": {"curie_temperature_K": 1240, "mean_field_temperature_K": 1560, "curie_weiss_temperature_K": 1560, "model_keeps_the_order": true, "magnon_bandwidth_meV": 488, "mean_spins_by_hirshfeld_partitioning_μB": {"Mn1": 2.56, "Mn2": 2.46}, "chief_couplings": [{"pair": "Mn1–Mn1", "distance_Å": 3.04, "neighbours": 2, "J_meV": 35.3}, {"pair": "Mn1–Mn1", "distance_Å": 4.37, "neighbours": 2, "J_meV": 10.8}, {"pair": "Mn2–Mn2", "distance_Å": 3.04, "neighbours": 2, "J_meV": 39.2}, {"pair": "Mn2–Mn2", "distance_Å": 5.22, "neighbours": 2, "J_meV": 14.1}, {"pair": "Mn2–Mn2", "distance_Å": 6.26, "neighbours": 2, "J_meV": 19.4}, {"pair": "Mn1–Mn2", "distance_Å": 3.05, "neighbours": 4, "J_meV": 57.7}, {"pair": "Mn1–Mn2", "distance_Å": 4.3, "neighbours": 8, "J_meV": 9.6}]}, "ground_state": {"method": "r²SCAN", "program": "dft", "energy_above_hull_meV_per_atom": 27, "magnetic_order": "ferrimagnetic"}, "notes_on_the_results": {"notes": ["In this calculation it is a metal. The moments on Ti1 (1.14 μB), Ti2 (0.96 μB), Ti3 (1.02 μB) and Cu (0.15 μB) count as induced, and not as spins. Induced moments are by Hirshfeld's partitioning. The spins of Mn1 and Mn2 are given the atoms' own moments, by Hirshfeld's partitioning, since the DFT code's figure for the moment that turns with each is much smaller, or of the other sign. The magnons depend on that choice, and are rough.", "All of one atom's couplings add up to: Mn1 +431, Mn2 +389 meV. The model fades them out between 12 and 24 Å, and each sum is of the faded ones, though the chief couplings are given whole.", "In the model this order is stable against every small turn, so no spiral, canting or other order lies lower.", "The magnons are from linear spin-wave theory without anisotropy, and the stiffness D of ħω = Dq² is 1890 meV Å², the geometric mean of three principal values that run from 1600 to 2100. That is an exchange stiffness A of 21 pJ/m. The stiffness is for the crystal's own net moment, which is 0.43 times the sum of the model's spins. With the two so far apart, neither stiffness is given as a value. The higher magnons would be broadened by the electrons' spin flips.", "The response is on a k-mesh of 768 points, with a smearing of 0.1 eV.", "A metal's distant couplings converge slowly. In our test on 142 metals of up to 16 atoms, by the force theorem, a k-mesh 1.5 times as fine, with the couplings faded out by 36 Å, changed the mean-field temperature by a median 1%. It changed those stiffnesses and magnon speeds that we would give as values by a median 3%, and one in ten by over 14%, and it reversed the order's stability against small turns in 9 of the metals.", "The remaining notes are on the crystal's structure and ground state.", "Another structure of this formula, one built by analogy with a form of Ti₄Re₃Cu, in space group P4/mmm, lies 18 meV per atom below the crystal."]}, "run_times": {"this_property": ["r²SCAN single point (8 atoms, 150 k-points, spin-polarised, light settings): 19 s on 4 vCPUs (Intel Xeon).", "r²SCAN single point with exchange couplings (8 atoms, 768 k-points, spin-polarised): 8.9 min on 8 vCPUs (Intel Xeon).", "UppASD, classical Heisenberg Monte Carlo temperature scan with the model's ground state and spin waves (3 spins and 2,232 couplings per cell, supercells of some thousands of spins): 5.2 min on 4 vCPUs (AMD EPYC).", "Together these used 93 vCPU-minutes."]}}